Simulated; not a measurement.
{"formula": "Ag8SF6", "space_group": "R-3", "property": "effective masses", "method": {"name": "r²SCAN without spin–orbit coupling or phonons, as the bare bands' conductivity masses, averaged over each edge's carriers at 300 K", "program": "The DFT code and BoltzTraP2 26.3.1"}, "notes": ["A carrier's mass is the harmonic mean over directions.", "The distance to the next band is the least at one k-point, among the states within 0.1 eV of the edge.", "Coordinates of k are in the reciprocal axes of the conventional cell.", "The remaining notes are on the crystal's structure and ground state.", "r²SCAN puts Cu's and Ag's filled d levels too high, so such a compound's gap is typically 1 to 2 eV too narrow, and can close."], "caution": "Some of these results are doubtful; see the notes after them.", "structure": {"cell": {"a": 9.151, "c": 9.879}, "sites": [["Ag", "6c", 0, 0, 0.3502], ["Ag", "18f", 0.0204, 0.2249, 0.1441], ["S", "3a", 0, 0, 0], ["F", "18f", 0.0227, 0.2583, 0.6162]], "relaxed_in": "r²SCAN", "starting_structure": "a calculated one from the Alexandria database"}, "values": {"electron_mass_mₑ": 0.4, "electron_masses_by_direction_mₑ": {"in the ab plane": 0.39, "along c": 0.42}, "electron_density_of_states_mass_mₑ": 0.38, "effective_density_of_conduction_states_at_300_K_per_cm3": 5.8e+18, "conduction_bottom_at": "Γ", "distance_to_the_next_conduction_band_eV": 2.56, "hole_mass_mₑ": 1.6, "hole_masses_by_direction_mₑ": {"in the ab plane": 1.6, "along c": 1.6}, "hole_density_of_states_mass_mₑ": 3.3, "effective_density_of_valence_states_at_300_K_per_cm3": 1.5e+20, "valence_top_at": "zone-boundary point k = (0.5, 0, 0.5)", "distance_to_the_next_valence_band_eV": 0.31}, "ground_state": {"method": "r²SCAN", "program": "dft", "energy_above_hull_meV_per_atom": 11, "magnetic_order": "none"}, "notes_on_the_results": {"notes": ["The gap of these bands, 0.31 eV, is well under HSE06's with spin–orbit coupling, 1.08, so their edges may be other states than the real ones, or have other shapes."], "on_the_method": {"known_error": "These bands' gap is far from HSE06's, which our tests don't cover, and a light band's mass can then be off by a factor of two or more."}}, "run_times": {"this_property": ["r²SCAN single point with band energies, 5 runs (15 atoms, 5×5×5 k-mesh): from 9 s (bands at 46 k-points) to 35 s (bands at 320 k-points) on 16 vCPUs (AMD EPYC), summing to 85 s.", "r²SCAN single point with band energies (15 atoms, 5×5×5 k-mesh, bands at 28 k-points): 18 s on 4 vCPUs (AMD EPYC).", "BoltzTraP2, band interpolation and Boltzmann transport (15 atoms, 3 bands, 593 irreducible k-points): 26 s on 4 vCPUs (AMD EPYC).", "Together these used 26 vCPU-minutes."]}}